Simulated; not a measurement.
{"formula": "HgCdO2", "space_group": "R-3m", "property": "point defect", "of": {"defect": "Cd vacancy"}, "method": {"name": "HSE06 supercell at one k-point, with the atoms held where r²SCAN left them after a search in PBEsol, and corrected for its size", "program": "VASP 6.6.1, with our DFT code for the band gap and the permittivities, and pydefect 0.10.1 for the correction"}, "notes": ["Charges from +2 to −2 were calculated, in a supercell of 48 atoms whose images lie 9.6 Å apart. There, at one mean-value k-point, away from Γ, VASP relaxed 16 defect structures with PBEsol, and then, with r²SCAN, the best at each charge that the defect held. A relaxation stops, often at its first step in the second functional, once it is predicted to gain under 4 meV more in the first or 8 meV in the second, and that gain is counted. One that runs out of steps may have up to 50 meV left. The size correction (after Kumagai and Oba) uses a static permittivity of 7.4 to 10.5 by axis.", "Only the nearest neighbours are listed, so longer bonds may be left out.", "The remaining notes are on the crystal's structure and ground state.", "The gap of an oxide of Zn, Cd, In or tetravalent Sn in r²SCAN is often half the real one."], "caution": "Some of these results are doubtful; see the notes after them.", "structure": {"cell": {"a": 3.49, "c": 18.682}, "sites": [["Hg", "3a", 0, 0, 0], ["Cd", "3b", 0, 0, 0.5], ["O", "6c", 0, 0, 0.1057]], "relaxed_in": "r²SCAN", "starting_structure": "a calculated one from the Materials Project"}, "values": {"host_band_gap_eV": 1.92, "stable_charges": [0, -2], "further_charges_may_be_stable": true, "transition_levels": [{"charges": "0/-2", "above_valence_band_eV": null, "below_conduction_band_eV": null}]}, "ground_state": {"method": "r²SCAN", "program": "our DFT code", "energy_above_hull_meV_per_atom": 0, "magnetic_order": "none"}, "notes_on_the_results": {"notes": ["VASP then ran HSE06 on three of the defect's structures and on the perfect cell, with the atoms held. Those are the states that were stable in r²SCAN or might become so, and the hybrid hasn't tested any other charge. The valence-band top is the perfect cell's highest level, moved by r²SCAN's step from its k-point to the true top, and the gap of 1.9 eV is HSE06's by our DFT code. These values leave out spin–orbit coupling, which widens the ground state's gap by 0.04 eV.", "As the Fermi level rises through the gap, the defect's charge goes from 0 to −2. No positive state was found to be stable in the gap.", "At a charge of −2, its 6 nearest O (at first 2.31 Å away) move about 0.25 Å outwards. At a charge of 0, one O atom nearby moves 1.4 Å, and then has 1 O at 1.50 Å, while one other O atom moves 0.7 Å.", "At a charge of −1, HSE06 leaves a force of 3.8 eV/Å, net of any in the perfect cell, on an atom of a localised state that misses being stable by 0.41 eV, so that state might gain up to some tenths of an eV by relaxing.", "At a charge of +2 and 0 at least one starting structure didn't settle, or rearranged the whole cell, and is left out. At a charge of 0 or above, the vacancy's holes can bond the anions around it in many ways. So further starting structures brought those anions together, or moved one towards the empty site. The most promising new structures, if any, were also relaxed in r²SCAN, and count where it finds them clearly lower. A still lower one isn't ruled out.", "The study in r²SCAN has these doubts, which the hybrid hasn't tested. With the Fermi level at the valence-band top, Hg on Cd's site and a distant vacancy of Hg together may cost less, so there this vacancy may turn into such a pair.", "Separate calculations, on this crystal or similar ones, suggest that, at a charge of 0 or −1, the vacancy may have a lower structure than this search found, in which an atom of another element has left its own site for the empty one. So the values that this is estimated to change most aren't given, and others may be off by some tenths of an eV. The other values and notes are for the structures that were found, which may persist behind a barrier that wasn't calculated."], "on_the_method": {"known_error": "This sort of defect wasn't checked systematically, but donors' levels deeper than 0.1 eV were 0.3 eV from measured ones on average, and anion vacancies' 0.5 eV."}}, "run_times": {"this_property": ["Our DFT code, HSE06 single point (4 atoms, 256 k-points): 15 s on 16 vCPUs (AMD EPYC).", "Our DFT code, r²SCAN single point with band energies (4 atoms, 432 k-points, bands at 4 k-points): 5 s on 4 vCPUs (AMD EPYC).", "Our DFT code, r²SCAN DFPT Γ-point phonons, permittivity and Born charges with their ground state (4 atoms, 432 k-points, 1,372-point k-mesh for the density and further k-points of its own for the field's response): 41 s on 16 vCPUs (AMD EPYC).", "pydefect, finite-size charge corrections, 18 runs: 2 to 4 s each on 4 vCPUs (AMD EPYC), summing to 45 s.", "Its runs, timed or not, include those on the perfect crystal, and the semilocal search for the defect's structures."]}}